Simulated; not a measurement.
{"formula": "Rb2GeSi3O9", "space_group": "P6_3/m", "property": "orbital make-up of the electronic states", "method": {"name": "r²SCAN, with Löwdin's projections of the states", "program": "our DFT code", "known_error": "In our tests on 61 crystals, our DFT code and VASP agreed within 0.05 eV on a centre and 1 point on a share nine times in ten, but another choice of orbitals often changes a share by 10 to 60% of itself, and typically moves a centre by 0.1 eV, or by 0.3 for an early metal's d and 0.7 for a metal's p."}, "notes": ["Our DFT code projects the states on free atoms' orbitals, made orthogonal by Löwdin's method, and our own script averages over energy, so counts and shares are approximate.", "A shell's centre is the mean energy of the middle 80% of its filled states, over all its element's atoms, and its marks are the means around their 10% and 90% points. Its count includes its share of the bonds, so a formally empty shell has one too.", "What a shell has below the lowest energy that is counted, as in the 2s bands of N, O and F, is left out, so its count can be short.", "Energies are from the valence-band top, and states are counted down to −12 eV, or −17 for Rb 4p and Ge 4s. A shell may have gaps between its marks, so its centre is a mean and needn't be a level. Weight in a distant band can pull a mark far out, and the centre too.", "The shares of the highest filled and the lowest empty state are means over any states that are degenerate with them. Those within 0.3 eV can differ, since a flatter band nearby can outweigh that state.", "These states are calculated without spin–orbit coupling, which would split Rb 4p.", "The remaining notes are on the crystal's structure and ground state.", "The gap in r²SCAN is typically 20 to 30% too narrow, by our tests."], "caution": "Some of these results are doubtful; see the notes after them.", "structure": {"cell": {"a": 6.828, "c": 9.753}, "sites": [["Rb", "4f", "1/3", "2/3", 0.0595], ["Ge", "2b", 0, 0, 0], ["Si", "6h", 0.3728, 0.1392, 0.25], ["O", "6h", 0.4988, 0.4175, 0.25], ["O", "12i", 0.034, 0.7919, 0.6092]], "relaxed_in": "r²SCAN", "starting_structure": "a calculated one from the Materials Cloud three-dimensional crystals database, as copied in the data set Massive Atomic Diversity"}, "values": {"filled_shells": {"Rb 4p": {"electrons_per_atom": 6.0, "centre_eV": -8.7, "lower_mark_eV": -9.1, "upper_mark_eV": -8.3}, "Ge 4s": {"electrons_per_atom": 0.6, "centre_eV": -8.49, "lower_mark_eV": -9.5, "upper_mark_eV": -6.1}, "Ge 4p": {"electrons_per_atom": 1.0, "centre_eV": -5.3, "lower_mark_eV": -7.2, "upper_mark_eV": -3.2}, "Si 3p": {"electrons_per_atom": 0.9, "centre_eV": -4.66, "lower_mark_eV": -7.6, "upper_mark_eV": -1.8}, "O 2p": {"electrons_per_atom": 5.2, "centre_eV": -2.77, "lower_mark_eV": -6.7, "upper_mark_eV": -0.6}}, "shares_within_0.3_eV_of_the_valence_band_top_percent": {"O 2p": 98, "the rest": 2}, "shares_within_0.3_eV_of_the_conduction_band_bottom_percent": {"Ge 4s": 14, "O 2p": 7, "Si 3p": 1, "the rest": 78}, "shares_of_the_highest_filled_state_percent": {"O 2p": 99, "the rest": 1}, "shares_of_the_lowest_empty_state_percent": {"Ge 4s": 12, "O 2p": 4, "Si 3p": 1, "the rest": 82}}, "ground_state": {"method": "r²SCAN", "program": "our DFT code", "energy_above_hull_meV_per_atom": 0, "magnetic_order": "none"}, "notes_on_the_results": {"notes": ["The highest energy at which Rb 4p holds most of the states is −8.40 eV, with no empty range between that and the next filled states.", "The rest of the states lies in shells that aren't named, such as most elements' outer s, or in no orbital, as between the atoms. At the conduction-band bottom it is so large that the named shells are a poor description. Most metals' empty p shells aren't projected on, so their neighbours' counts and shares take in part of that weight."]}, "run_times": {"this_property": ["Our DFT code, r²SCAN single point with density of states (30 atoms, 75 k-points, 600-point k-mesh for the density of states): 30 s on 16 vCPUs (AMD EPYC)."]}}